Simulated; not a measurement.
{"formula": "NbAu2", "space_group": "P6/mmm", "property": "relaxed structure and ground state", "method": {"name": "r²SCAN", "program": "ABINIT 10.8.3", "in_general": "The crystal is relaxed with density functional theory in ABINIT, a plane-wave PAW code, using r²SCAN, a meta-GGA functional, with spin. DFT starts from a learned potential's guess (PET-MAD or PET-OMat) where that lies near the starting structure, and from the starting structure too where the guess goes far. A few collinear magnetic orders are tried wherever a moment survives, and the relaxation keeps the starting symmetry unless such an order lowers it. All this is at 0 K, for perfectly ordered crystals, without zero-point energy, spin–orbit coupling, a Hubbard U or long-range dispersion forces. ABINIT's PAW files are the JTH set, which was made with PBE."}, "structure": {"cell": {"a": 4.668, "c": 2.743}, "sites": [["Nb", "1a", 0, 0, 0], ["Au", "2d", "1/3", "2/3", 0.5]], "relaxed_in": "r²SCAN", "starting_structure": "a measured one from the Crystallography Open Database", "before_relaxation": {"space_group": "P6/mmm", "cell": {"a": 4.61, "c": 2.72}, "sites": [["Nb", "1a", 0, 0, 0], ["Au", "2d", "1/3", "2/3", 0.5]]}}, "values": {"volume_Å3_per_atom": 17.26, "density_g_per_cm3": 15.61, "formation_energy_eV_per_atom": -0.16, "band_gap_eV": 0.0, "magnetic_order": "none"}, "measured": ["Measured at an unlisted temperature: a = 4.610 Å and c = 2.720 Å (Naturwissenschaften 47, 512, 1960; COD 1510446). The relaxed volume is 3.4% larger."], "notes_on_the_results": {"notes": ["Relaxed NbAu₂: space group P6/mmm, 3 atoms in the primitive cell, 17.26 Å³ per atom, 15.61 g/cm³", "Neighbours: Nb has 2 Nb at 2.74 Å (180° apart) and 12 Au at 3.02 Å. Au has 5 Au (3 at 2.70 and 2 at 2.74 Å) and 6 Nb at 3.02 Å.", "Formation energy: −0.160 eV per atom, from bcc Nb (space group Im-3m) and fcc Au (space group Fm-3m).", "Magnetism: no moments. No lower state came from starting with parallel spins.", "Band gap (r²SCAN): none, so it is a metal. The density of states at the Fermi level, averaged over about 0.1 eV, is 0.27 per eV per atom."]}, "run_times": {"this_calculation": ["ABINIT, r²SCAN single point, 3 runs (3 atoms, light settings): from 41 s (588 k-points) to 1.8 min (588 k-points, spin-polarised) on 16 vCPUs (AMD EPYC), summing to 3.2 min.", "The learned potential PET-OMat, finite-difference Hessian to precondition DFT's relaxation, 2 runs (3 atoms): 8 to 9 s each on 4 vCPUs (AMD EPYC).", "ABINIT, r²SCAN relaxation, 2 runs (3 atoms): 95 s (539 k-points, 3 steps) and 2.6 min (2,736 k-points, 2 steps) on 16 vCPUs (AMD EPYC).", "ABINIT, r²SCAN single point with band energies (3 atoms, 1,134 k-points, bands at 184 k-points): 94 s on 16 vCPUs (AMD EPYC).", "Together these used 2.4 vCPU-hours."]}}